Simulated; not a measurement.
{"formula": "RbK3(NO3)4", "space_group": "R32", "property": "Bader charges", "method": {"name": "r²SCAN, with Bader's analysis of the density", "program": "our DFT code", "known_error": "In our tests on over 100 crystals, our DFT code's and VASP's mean charges of an element differed by 0.01 e in the median, and by about 0.3 e at most, in perchlorates, where our DFT code's match a calculation with all the electrons."}, "notes": ["A Bader charge is not an oxidation state: in a salt it's usually smaller, and in an alloy it also counts how the atoms share the space.", "Our own script averages the atoms' charges, and gives any maximum of the density on a bond between two like atoms of a non-metal or metalloid to those atoms.", "The remaining notes are on the crystal's structure and ground state.", "The gap in r²SCAN is typically 20 to 30% too narrow, by our tests."], "values": {"mean_charges_e": {"Rb": 0.91, "K": 0.91, "N": 0.89, "O": -0.6}, "mean_basin_volumes_Å3": {"Rb": 27.6, "K": 20.9, "N": 6.1, "O": 18.2}}, "structure": {"cell": {"a": 11.274, "c": 9.78}, "sites": [["Rb", "3a", 0, 0, 0], ["K", "9d", 0.5137, 0, 0], ["N", "3b", 0, 0, 0.5], ["N", "9e", 0.4859, 0, 0.5], ["O", "9e", 0.5971, 0, 0.5], ["O", "9e", 0.8889, 0, 0.5], ["O", "18f", 0.0418, 0.2226, 0.8246]], "relaxed_in": "r²SCAN", "starting_structure": "a calculated one from the Alexandria database"}, "ground_state": {"method": "r²SCAN", "program": "our DFT code", "energy_above_hull_meV_per_atom": 31, "magnetic_order": "none"}, "notes_on_the_results": {"notes": ["The basins leave out 7% of the cell, where the density is under 0.001 electrons per bohr³."]}, "run_times": {"this_property": ["Our DFT code, r²SCAN single point with Bader charges (20 atoms, 5×5×5 k-mesh): 34 s on 4 vCPUs (Intel Xeon)."]}}